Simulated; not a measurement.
{"formula": "C7H5Br2NS", "space_group": "P2_1/c", "property": "relaxed structure and formation energy", "method": {"name": "r²SCAN+rVV10", "program": "dft", "known_error": "On molecular and organic crystals with hydrogen in our tests, none with a Hubbard U, it put 14 formation energies 0.1 eV per atom below their measured enthalpies, and made volumes 5% too small, on average. Its competing phases and elements may have used any of our builds. Put on one zero, their energies agreed within 0.13 meV per atom in nine of ten, but about one magnetic run in fifty ended in another state."}, "notes": ["The hull is built from a list of measured and predicted phases of these elements, in the same method. Most of those were relaxed by a learned potential and then loosely by DFT, which in a few left the potential's cell as it was.", "The formation energy leaves out zero-point energy, which matters with so much hydrogen, and in our tests those of compounds rich in N–H bonds lay 0.06 to 0.19 eV per atom below their measured enthalpies.", "The cohesive energy is relative to free atoms, and not to free molecules.", "An organic compound can lie far above the hull and still keep, since its bonds change only over high barriers.", "The groups are judged by their atoms' distances, and leave out bonds to metals.", "A label such as C1 counts that element's sites, in the structure's order.", "The formation energy is relative to graphite, H₂ molecules, N₂ molecules, orthorhombic S₈ and solid Br₂.", "Our list of phases has no other structure of this formula, so none was compared.", "In a crystal of molecules, the gap in r²SCAN+rVV10 was typically 35 to 45% narrower than by G₀W₀ in our tests."], "structure": {"cell": {"a": 7.847, "b": 7.905, "c": 14.184, "beta": 99.6}, "sites": [["C", "4e", 0.0211, 0.08, 0.364], ["C", "4e", 0.0477, 0.2086, 0.0211], ["C", "4e", 0.1137, 0.7491, 0.0294], ["C", "4e", 0.1309, 0.6463, 0.111], ["C", "4e", 0.1831, 0.1188, 0.4145], ["C", "4e", 0.1953, 0.2274, 0.4921], ["C", "4e", 0.3989, 0.7318, 0.2064], ["H", "4e", 0.0568, 0.129, 0.0839], ["H", "4e", 0.2974, 0.0666, 0.392], ["H", "4e", 0.3211, 0.2396, 0.0314], ["H", "4e", 0.3215, 0.0132, 0.6872], ["H", "4e", 0.3548, 0.6396, 0.6884], ["N", "4e", 0.2919, 0.6104, 0.1676], ["S", "4e", 0.4151, 0.2014, 0.2218], ["Br", "4e", -0.0043, 0.0665, 0.7424], ["Br", "4e", 0.3112, 0.6766, 0.4799]], "relaxed_in": "r²SCAN+rVV10", "before_relaxation": {"source": "a measured one from the Crystallography Open Database", "space_group": "P2_1/c", "cell": {"a": 7.98, "b": 8.031, "c": 14.598, "beta": 99.88}, "sites": [["C", "4e", 0.0068, 0.0872, 0.3593], ["C", "4e", 0.0296, 0.2179, 0.0154], ["C", "4e", 0.1267, 0.7426, 0.0354], ["C", "4e", 0.1417, 0.6488, 0.1163], ["C", "4e", 0.1648, 0.1252, 0.4099], ["C", "4e", 0.1765, 0.2235, 0.4868], ["C", "4e", 0.4038, 0.7311, 0.2134], ["H", "4e", 0.0373, 0.1509, 0.0696], ["H", "4e", 0.2649, 0.083, 0.3912], ["H", "4e", 0.285, 0.248, 0.021], ["H", "4e", 0.33, 0.001, 0.684], ["H", "4e", 0.3686, 0.6568, 0.7017], ["N", "4e", 0.3019, 0.6137, 0.1718], ["S", "4e", 0.4149, 0.2013, 0.2166], ["Br", "4e", 0.0073, 0.0473, 0.7472], ["Br", "4e", 0.321, 0.6859, 0.488]]}}, "values": {"formation_energy_eV_per_atom": 0.047, "energy_above_hull_meV_per_atom": 305, "cohesive_energy_eV_per_atom": 4.73, "band_gap_eV": 2.96, "gap_is_direct": true, "least_direct_gap_eV": 2.96, "density_g_per_cm3": 2.26, "volume_Å3_per_atom": 13.56, "magnetic_order": "none", "covalent_groups_of_non_metals_per_formula_unit": {"C7H5Br2NS": 1}, "dimensions_of_bonding": 0, "is_polar": false, "nearest_neighbours_Å": {"H–N": 1.03, "C–H": 1.08, "C–C": 1.38, "C–S": 1.65, "C–Br": 1.89}, "neighbours": {"C1 and C3": "2 C at 1.38 to 1.40 Å (121 to 122° apart) and 1 Br at 1.89 to 1.90 Å", "C2, C5 and C6": "1 H at 1.08 Å and 2 C at 1.38 to 1.39 Å (C–C–C 119 to 121°)", "C4": "2 C at 1.40 Å and 1 N at 1.41 Å", "C7": "1 H at 1.09 Å, 1 N at 1.33 Å and 1 S at 1.65 Å (N–C–S 125°)", "H1, H2, H3 and H5": "1 C at 1.08 to 1.09 Å", "H4": "1 N at 1.03 Å, facing 1 S at 2.40 Å (N–H···S 173°)", "N": "1 H at 1.03 Å and 2 C at 1.33 and 1.41 Å (C–N–C 122°)", "S": "1 C at 1.65 Å", "Br1 and Br2": "1 C at 1.89 to 1.90 Å"}, "lowest_mixture_of_other_formulas": [{"formula": "C", "share_of_atoms": 0.438}, {"formula": "NH4Br", "space_group": "P-43m", "share_of_atoms": 0.375, "formation_energy_eV_per_atom": -0.6, "structure_is_from": "the Materials Project"}, {"formula": "HBr", "space_group": "Cmc2_1", "share_of_atoms": 0.125, "formation_energy_eV_per_atom": -0.264, "structure_is_from": "the Materials Project"}, {"formula": "S", "share_of_atoms": 0.062}], "energy_above_that_mixture_meV_per_atom": 305}, "measured": ["Measured at 173 K: a = 7.980 Å, b = 8.031 Å, c = 14.598 Å and β = 99.88° (Omondi et al., CrystEngComm, 2009; COD 7200739). The relaxed volume is 5.9% smaller. In the measured cell, the relaxed fractional coordinates put every atom but H within 0.19 Å of its measured place, and every H within 0.31 Å. A measured place of H is often rough, above all where it was found with X-rays, which hardly see H and put it too near the atom that it is bonded to."], "notes_on_the_results": {"notes": ["DFT reaches this structure both by itself and after a learned potential has taken the relaxation's first steps. No distortion of lower symmetry was looked for, except any that an order of spins or orbitals brings, so the crystal may be unstable against one.", "Its volume ends 6% smaller than in the measured structure from which it began. The calculation leaves out thermal and zero-point expansion.", "The strongest bonds, judged by their lengths, form separate C₇H₅NSBr₂ groups, and the shortest contact between those is H–S at 2.40 Å. Between atoms other than H it is C–Br at 3.27 Å.", "No moments survive from a start with parallel spins.", "The band gap is direct, at Γ. The conduction bands are as low at a point near k = (0.08, 0, −0.42), to within 0.01 eV. Here k is in the reciprocal axes of the conventional cell."]}, "run_times": {"relaxation_and_ground_state": ["The learned potential PET-MAD, first guess at the structure, which DFT may not use (64 atoms): 21 s on 4 vCPUs (Intel Xeon).", "r²SCAN+rVV10 single point, 2 runs (64 atoms, 12 k-points, spin-polarised): 11 to 13 s each on 16 vCPUs (AMD EPYC).", "r²SCAN+rVV10 relaxation, 3 runs (64 atoms): from 20 s (48 k-points, 2 steps) to 63 s (12 k-points, 13 steps) on 16 vCPUs, summing to 1.8 min.", "r²SCAN+rVV10 single point with band energies, 2 runs (64 atoms, 12 k-points): 14 s (bands at 23 k-points) and 67 s (bands at 60 k-points) on 16 vCPUs.", "Together these used 59 vCPU-minutes."]}}